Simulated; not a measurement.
{"formula": "Mn5(AsO4)3Cl", "space_group": "P6_3/m", "property": "altermagnetism and spin splitting", "method": {"name": "r²SCAN+U (U = 1.7 eV on Mn)", "program": "dft", "known_error": "Its classing of a given order agreed with a second analysis for all 137 antiferromagnets in our tests, so it is as sure as the calculated order and structure."}, "notes": ["These values belong to the calculated collinear order, which may well not be the real one, and another order would have others.", "The remaining notes are on the crystal's structure and ground state.", "In our tests on oxides of divalent Mn or Ni, the gap in r²SCAN with a U was mostly too narrow, by up to 1.8 eV.", "r²SCAN+U can choose the wrong magnetic order, or give one to a crystal that really has none."], "structure": {"cell": {"a": 9.906, "c": 6.234}, "sites": [["Mn", "4f", "1/3", "2/3", 0.0046], ["Mn", "6h", 0.2765, 0.0426, 0.25], ["As", "6h", 0.4074, 0.3843, 0.25], ["O", "6h", 0.1628, 0.6363, 0.25], ["O", "6h", 0.5389, 0.1453, 0.25], ["O", "12i", 0.0786, 0.3398, 0.538], ["Cl", "2a", 0, 0, 0.25]], "relaxed_in": "r²SCAN+U (U = 1.7 eV on Mn)", "starting_structure": "a measured one from the Crystallography Open Database"}, "values": {"is_altermagnet": false, "largest_spin_moment_within_a_sphere_μB": 4.3, "best_other_order_less_best_altermagnet_meV_per_magnetic_atom": -0.6}, "ground_state": {"method": "r²SCAN+U", "program": "dft", "energy_above_hull_meV_per_atom": 3, "magnetic_order": "antiferromagnetic"}, "notes_on_the_results": {"notes": ["In the calculated order, spins are opposed in all of the Mn1–Mn1 pairs at 3.06 Å and in all at 3.17 Å. An element's sites are numbered as they come in the structure. The real crystal's pattern can be another.", "It isn't an altermagnet, since an inversion takes one spin's atoms to the other's, which makes the two spins' bands the same at every k-point. Of the orders that were searched, the best altermagnet lies 0.6 meV per Mn higher. That compares the best order of each sort on the structure and k-points of the search's rougher runs, and so leaves out what each gains by relaxing. The two oppose about the same shares of the near pairs of spins, so a list of orders by those shares may show them as one."]}}